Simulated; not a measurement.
{"formula": "SiC", "space_group": "F-43m", "property": "the thermal expansion, the Grüneisen parameter, and the volume and bulk modulus when warm", "method": {"name": "quasi-harmonic phonons, starting from the crystal as relaxed in r²SCAN", "program": "The DFT code; the learned potential PET-OMAD; the learned potential PET-MAD; the learned potential PET-OMat", "settings": {"functional": "PBEsol", "axes": false}, "run_in": "PBEsol", "by_quantity": ["bulk modulus: PBEsol, Reuss's bound at 300 K, on the crystal relaxed again in that", "Grüneisen parameter, linear thermal expansion: PBEsol, quasi-harmonic to first order, at 300 K, on the crystal relaxed again in that", "heat capacity: PBEsol, quasi-harmonic to first order, at constant pressure, with the electrons' part, if any, at 300 K, on the crystal relaxed again in that", "mean linear thermal expansion: PBEsol, quasi-harmonic to first order, on the crystal relaxed again in that"], "in_general": "Phonons at a few wavevectors are calculated with the crystal pulled and pushed, after relaxing it in the chosen functional. Grüneisen's relation gives the expansion, at the volume of 0 K. Further anharmonicity and magnetic disorder are left out. For 50 simple crystals at 300 K, PBEsol and r²SCAN were typically 5–10% off measurement, and one time in ten a quarter off (Adachi, 2009; Corruccini and Gniewek, 1961; others). The DFT code gives the forces and stresses. Our own scripts take the compliance and the phonons by finite differences, and sum over the modes. Learned potentials, on structures that they relaxed, usually guide the choice of wavevectors and swelling.", "caveats": ["Learned potentials only chose its wavevectors and screened its stability.", "This first-order formula was chosen here over the full quasi-harmonic one because it matched measured expansions better, and this crystal may have been among those compared."]}, "caution": "Some of these results are doubtful; see the notes after them.", "values": {"mean_linear_thermal_expansion_at_300_K_by_PBEsol_in_10⁻⁶/K": 2.5, "mean_linear_thermal_expansion_from_300_to_1000_K_by_PBEsol_in_10⁻⁶/K": 4.3, "mean_Grüneisen_parameter_at_300_K_by_PBEsol": 0.73, "thermal_pressure_coefficient_at_300_K_by_PBEsol_in_MPa/K": 1.6, "Reuss_bulk_modulus_at_300_K_by_PBEsol_in_GPa": "215.7 (and 221.9 at 0 K without vibrations)", "heat_capacity_at_constant_pressure_at_300_K_by_PBEsol_in_J/(K·mol_of_atoms)": 13.7, "volume_at_300_K_with_vibrations_by_PBEsol_in_Å³_per_atom": "10.43 (and 10.34 without them)", "mean_linear_thermal_expansion_at_300_K_in_the_full_quasi-harmonic_approximation_by_PBEsol_in_10⁻⁶/K": 2.5, "share_of_the_positive_part_of_the_expansion_at_300_K_that_modes_with_a_negative_Grüneisen_parameter_cancel_by_PBEsol_in_%": 0}, "structure": {"cell": {"a": 4.356}, "sites": [["Si", "4a", 0, 0, 0], ["C", "4c", 0.25, 0.25, 0.25]], "relaxed_in": "r²SCAN", "starting_structure": "a measured one from the Crystallography Open Database"}, "notes_on_the_results": {"notes": ["Thermal expansion, quasi-harmonic to first order, in the DFT code with PBEsol, after relaxing the crystal again in that method, to 10.34 Å³ per atom. The phonons are frozen waves at 5 special wavevectors, in supercells of up to 8 atoms, with the crystal pulled and pushed by up to 0.8%. The wavevectors were chosen by the learned potentials PET-OMAD and PET-MAD, which give 2.5 and 2.7 × 10⁻⁶/K for the mean coefficient, on structures that the potentials relaxed and DFT didn't. In our tests such a set typically missed a denser one's mean coefficient by 1%, and one time in ten by 4%.", "At 300 K the mean linear coefficient is 2.5 × 10⁻⁶/K. The mean coefficient is 0.2 at 100 K, 1.2 at 200 K, 3.4 at 400 K, 4.0 at 500 K, 4.6 at 700 K, 5.0 at 1000 K and 5.2 at 1300 K, and averages 4.3 from 300 to 1000 K. The modes and the stiffness are kept as at 0 K, so a real crystal's coefficient usually rises further when hot.", "At 300 K the coefficient is the mean Grüneisen parameter, 0.73, times the heat capacity, 2.18 J/(K cm³), over three times the bulk modulus, 216.3 GPa by Reuss's bound, all at the volume that zero-point motion gives at 0 K. The first two multiply to the thermal pressure coefficient, by which the pressure rises at fixed volume: 1.60 MPa/K. The full quasi-harmonic approximation, which lets the crystal soften as it swells and here, as a simplification, takes each frequency as a straight line in the strain, gives 2.5 × 10⁻⁶/K, and in insulators tends to overshoot.", "The lowest third of the modes, at 325 cm⁻¹ on average and with 81% of their kinetic energy on Si, have a Grüneisen parameter of 0.32, and add 0.5 × 10⁻⁶/K to the mean coefficient. For the middle third (619 cm⁻¹, 52% on Si) those are 1.07 and 1.1, and for the highest (812 cm⁻¹, 83% on C) 1.24 and 0.8. In our test, a finer set of wavevectors typically moved such a parameter by under 0.1, but by up to 0.4, and a frequency by up to 6%. Modes with a negative Grüneisen parameter cancel under 1% of what the rest adds.", "Zero-point motion changes the static crystal's volume by +0.81%, and warming to 300 K by a further +0.08%, which makes 10.43 Å³ per atom. That takes the bulk modulus from the static crystal's 221.9 GPa to 215.7. The heat capacity at 300 K is 13.7 J/(K·mol of atoms) at constant volume, and 13.7 at constant pressure.", "The calculated modes' frequencies follow, in cm⁻¹ at the volume of 0 K, with each one's Grüneisen parameter under an even pressure in brackets. At q = (1/4, 1/4, 1/4), which stands for 12.5% of the zone: 2 × 193 (0.05), 397 (1.07), 2 × 766 (1.22), 902 (1.09). At q = (1/2, 0, 0), which stands for 12.5% of the zone: 2 × 270 (0.40), 394 (0.93), 2 × 763 (1.28), 905 (1.08). At q = (3/4, 1/4, 1/4), which stands for 37.5% of the zone: 321 (0.12), 396 (0.51), 533 (0.93), 749 (1.39), 756 (1.33), 841 (1.17). At q = (1/2, 1/2, 0), which stands for 25.0% of the zone: 283 (0.00), 389 (0.59), 478 (1.02), 746 (1.34), 768 (1.29), 858 (1.15). At W, which stands for 12.5% of the zone: 392 (0.48), 452 (0.36), 527 (0.98), 724 (1.30), 759 (1.45), 838 (1.25). Here q is in the reciprocal axes of the conventional cell.", "In DFT the crystal is stable at the wavevectors that were calculated, near the volume that zero-point motion gives it, and hasn't been tested elsewhere. It is stable throughout the zone in the learned potentials PET-OMAD, PET-MAD and PET-OMat, on structures that the potentials relaxed and DFT didn't. Left out are defects, melting and other changes of phase, and any anharmonicity beyond the modes' shift with strain."], "on_the_method": {"caveats": ["The wavevectors were chosen by the learned potentials PET-OMAD and PET-MAD, which give 2.5 and 2.7 × 10⁻⁶/K for the mean coefficient, on structures that the potentials relaxed and DFT didn't. In our tests such a set typically missed a denser one's mean coefficient by 1%, and one time in ten by 4%.", "For the middle third (619 cm⁻¹, 52% on Si) those are 1.07 and 1.1, and for the highest (812 cm⁻¹, 83% on C) 1.24 and 0.8. In our test, a finer set of wavevectors typically moved such a parameter by under 0.1, but by up to 0.4, and a frequency by up to 6%."]}}, "run_times": {"this_calculation": ["PBEsol single point, 28 runs: from 1 s (2 atoms, 432 k-points) to 16 s (8 atoms, 300 k-points) on 4 vCPUs (Intel Xeon), summing to 3.1 min.", "PBEsol relaxation (2 atoms, 432 k-points, 4 steps): 2 s on 4 vCPUs (Intel Xeon).", "The learned potential PET-OMAD, relaxation, and quasi-harmonic phonons in supercells (2-atom unit cell): 25 s on 4 vCPUs (AMD EPYC).", "The learned potential PET-MAD, relaxation, and quasi-harmonic phonons in supercells (2-atom unit cell): 37 s on 4 vCPUs (AMD EPYC).", "The learned potential PET-OMat, relaxation, and quasi-harmonic phonons in supercells (2-atom unit cell): 27 s on 4 vCPUs (AMD EPYC).", "Together these used 18 vCPU-minutes."]}}